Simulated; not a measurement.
{"formula": "C17H15BF2N2O2", "space_group": "P-1", "property": "refractive index and optical absorption", "method": {"name": "r²SCAN+rVV10 by independent particles, moved to HSE06's gap, without excitons, local fields, phonons or spin–orbit coupling", "program": "dft", "known_error": "In our tests on three crystals of molecules or rare-gas atoms the refractive index was 6 to 9% too high, partly because their relaxed cells are denser than the measured ones."}, "notes": ["Local fields, which are strong in a molecule or a molecular ion, would lower the index most along its bonds, and can halve the birefringence, though they hardly changed a carbonate's.", "The onsets rest on HSE06's gap, which is too narrow in such crystals, and leave out excitons, which lower a real edge and so take back much of that error, or reverse it. In our two tests, that gap lay 0.3 and 0.4 eV above the measured edge of absorption.", "Coordinates of k are in the reciprocal axes of the conventional cell."], "caution": "The crystal's structure or ground state is in some doubt; see the notes after the results.", "values": {"refractive_index_at_long_wavelengths": 1.98, "electronic_permittivity": 4.15, "refractive_index_at_589_nm": 2.35, "refractive_index_at_589_nm_by_polarisation": {"at 22° from a": 1.56, "at 14° from c": 1.86, "at 37° from b": 3.62}, "birefringence_at_long_wavelengths": 1.114, "birefringence_at_589_nm": 2.066, "abbe_number": null, "onset_of_direct_absorption_at_1_per_μm_eV": 2.53, "onset_above_band_gap_eV": 0.0, "onset_of_direct_absorption_at_10_per_μm_eV": 2.57, "direct_absorption_at_589_nm_per_μm": 0, "efficiency_of_an_ideal_solar_cell_0.5_μm_thick_by_direct_absorption_percent": 9.2}, "structure": {"cell": {"a": 7.35, "b": 10.014, "c": 10.939, "alpha": 113.15, "beta": 98.8, "gamma": 91.87}, "sites": [["C", "2i", 0.062, 0.3293, 0.3666], ["C", "2i", 0.0728, 0.2618, 0.4566], ["C", "2i", 0.0813, 0.2503, 0.233], ["C", "2i", 0.1041, 0.1156, 0.4137], ["C", "2i", 0.1129, 0.1049, 0.1901], ["C", "2i", 0.1256, 0.0367, 0.2804], ["C", "2i", 0.1601, 0.8841, 0.2343], ["C", "2i", 0.2437, 0.5698, 0.992], ["C", "2i", 0.2736, 0.4268, 0.9773], ["C", "2i", 0.3048, 0.3256, 0.8574], ["C", "2i", 0.3134, 0.1121, 0.9197], ["C", "2i", 0.3309, 0.1756, 0.8272], ["C", "2i", 0.3306, 0.9666, 0.8862], ["C", "2i", 0.3705, 0.0855, 0.7005], ["C", "2i", 0.3709, 0.8788, 0.7595], ["C", "2i", 0.3906, 0.9387, 0.6657], ["C", "2i", 0.426, 0.6429, 0.611], ["H", "2i", 0.0373, 0.443, 0.3984], ["H", "2i", 0.0549, 0.3218, 0.5601], ["H", "2i", 0.068, 0.3024, 0.1626], ["H", "2i", 0.1112, 0.062, 0.4827], ["H", "2i", 0.1252, 0.0413, 0.0864], ["H", "2i", 0.2434, 0.6015, 0.9076], ["H", "2i", 0.2716, 0.4, 0.0641], ["H", "2i", 0.2848, 0.1785, 0.0186], ["H", "2i", 0.3103, 0.3611, 0.7758], ["H", "2i", 0.314, 0.9162, 0.9557], ["H", "2i", 0.3122, 0.6327, 0.5298], ["H", "2i", 0.3875, 0.1333, 0.6291], ["H", "2i", 0.4189, 0.8722, 0.5666], ["H", "2i", 0.4408, 0.5382, 0.6177], ["H", "2i", 0.4455, 0.3178, 0.4083], ["B", "2i", 0.2122, 0.6673, 0.2483], ["O", "2i", 0.1733, 0.8201, 0.3202], ["O", "2i", 0.3887, 0.7386, 0.739], ["N", "2i", 0.1807, 0.8071, 0.1098], ["N", "2i", 0.2135, 0.6706, 0.1048], ["F", "2i", 0.0734, 0.5683, 0.2442], ["F", "2i", 0.3818, 0.6401, 0.3035]], "relaxed_in": "r²SCAN+rVV10", "starting_structure": "a measured one from the Crystallography Open Database"}, "ground_state": {"method": "r²SCAN+rVV10", "program": "dft", "energy_above_hull_meV_per_atom": 236, "magnetic_order": "none"}, "notes_on_the_results": {"notes": ["Every transition is moved up by 0.58 eV, which makes the least direct gap 2.53 eV, as in HSE06. That is also its band gap.", "The transition across r²SCAN+rVV10's least direct gap, at the zone-boundary point k = (0.5, 0, 0), is forbidden or nearly so: its Kane energy 2|p|²/m is under 0.01 eV. The first transition at that point whose mean Kane energy is 1 eV or more lies 0.16 eV higher. But absorption is strong just above that gap, so the transition across the least direct gap doesn't describe the edge.", "Some polarisation reaches 1 per μm at 2.53 eV, but from 2.98 to 3.38 eV none does, and only at 3.84 eV do they all. The first polarisation lies at 49° from b and the last at 31° from a, 51° apart. In between, the strongest absorption falls back to 0.00 per μm, at 3.10 eV.", "Up to 10 eV, the mean ε₂, smoothed by 0.1 eV, has 5 peaks, of which the lowest in energy and the most prominent are 19 at 2.7 eV, 0.58 at 3.8 eV, 2.8 at 5.9 eV and 1.0 at 8.0 eV.", "The mean index rises by 1.2908 from 656 to 486 nm, for an Abbe number of 1.0, which doesn't count, since the crystal absorbs at or near those wavelengths.", "The mean indices, the absorption, its onsets and the efficiency are from n and k averaged over the three principal polarisations, whose permittivities are the eigenvalues of the complex tensor. The electronic permittivity is the mean of those eigenvalues in the static limit, and so needn't be the mean index squared.", "Sunlight (AM1.5G) offers 5.9 mA/cm² above the band gap of 2.53 eV, of which a film 500 nm thick on a mirror, with no reflection at its front, absorbs 4.5. With only the radiative loss of a perfect absorber with that gap, a film's efficiency would be 9.2%.", "At photon energies where a polarisation has a negative ε₁ and an ε₂ under 0.05, it reflects light and hardly absorbs it, so its k counts as zero in the absorption, the onsets and the efficiency. That holds for a uniform film, and for these smeared lines, which have no far tails. Lines with tails could absorb much of that light, and so could a film of very fine grains, unless all three ε₁ are negative. Counting that k would raise the efficiency from 9.2 to 12.0%. Part of the solar current comes from photon energies at which a polarisation has a negative ε₁, and a flat face would reflect over 90% of its light. Leaving those k out would lower the efficiency from 9.2 to 7.8%.", "The remaining notes are on the crystal's structure and ground state.", "Its volume ends 8% smaller than in the measured structure from which it began. The calculation leaves out thermal and zero-point expansion.", "In our tests on crystals of molecules, so narrow a gap in r²SCAN+rVV10 was typically 25 to 40% narrower than HSE06's, which may itself be too narrow."]}, "run_times": {"this_property": ["HSE06 single point with band energies (78 atoms, 12 k-points, bands at 6 k-points): 38 s on 32 vCPUs (Intel Xeon).", "r²SCAN+rVV10 single point with independent-particle optics (78 atoms, 36 k-points, 303 bands, k·p interpolation between the k-points): 61 s on 16 vCPUs (AMD EPYC).", "r²SCAN+rVV10 single point with independent-particle optics (78 atoms, 36 k-points, 1 k-point for the optics, 100 empty bands): 37 s on 16 vCPUs (AMD EPYC).", "Together these used 46 vCPU-minutes."]}}